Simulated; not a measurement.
{"formula": "Sc2IrAuC", "space_group": "P4/mmm", "property": "orbital make-up of the electronic states", "method": {"name": "r²SCAN, with Löwdin's projections of the states", "program": "our DFT code", "known_error": "In our tests on 61 crystals, our DFT code and VASP agreed within 0.05 eV on a centre and 1 point on a share nine times in ten, but another choice of orbitals often changes a share by 10 to 60% of itself, and typically moves a centre by 0.1 eV, or by 0.3 for an early metal's d and 0.7 for a metal's p."}, "notes": ["Our DFT code projects the states on free atoms' orbitals, made orthogonal by Löwdin's method, and our own script averages over energy, so counts and shares are approximate.", "A shell's centre is the mean energy of the middle 80% of its filled states, over all its element's atoms, and its marks are the means around their 10% and 90% points. Its count includes its share of the bonds, so a formally empty shell has one too.", "Energies are from the Fermi level, and states are counted down to −12 eV, or −17 for Sc 3d and C 2p. A shell may have gaps between its marks, so its centre is a mean and needn't be a level. Weight in a distant band can pull a mark far out, and the centre too.", "Densities of states are of both spins, and are converged to about 5%, except beside narrow peaks and in dips. Those at the Fermi level are averaged over about 0.1 eV, so beside a steep edge they take in its tail.", "The rest of the states lies in shells that aren't named, such as most elements' outer s, or in no orbital, as between the atoms. Most metals' empty p shells aren't projected on, so their neighbours' counts and shares take in part of that weight.", "The d shell of Sc is wide enough to take in part of the neighbours' states, so its weight in the filled states and at the Fermi level can be too high.", "These states are calculated without spin–orbit coupling, which would split Au 5d and Ir 5d."], "structure": {"cell": {"a": 4.611, "c": 3.827}, "sites": [["Sc", "2e", 0, 0.5, 0.5], ["Ir", "1a", 0, 0, 0], ["Au", "1c", 0.5, 0.5, 0], ["C", "1b", 0, 0, 0.5]], "relaxed_in": "r²SCAN", "starting_structure": "a calculated one from the Alexandria database"}, "values": {"filled_shells": {"Sc 3d": {"electrons_per_atom": 1.8, "centre_eV": -2.92, "lower_mark_eV": -6.6, "upper_mark_eV": -0.6}, "Ir 5d": {"electrons_per_atom": 7.6, "centre_eV": -3.61, "lower_mark_eV": -6.2, "upper_mark_eV": -1.5}, "Au 5d": {"electrons_per_atom": 9.6, "centre_eV": -4.88, "lower_mark_eV": -5.5, "upper_mark_eV": -3.6}, "C 2p": {"electrons_per_atom": 3.4, "centre_eV": -4.65, "lower_mark_eV": -7.2, "upper_mark_eV": -1.7}}, "states_at_the_fermi_level_per_eV_per_atom": 0.26, "mean_states_per_eV_per_atom_in_ranges_from_the_fermi_level": {"−1.5 to 0 eV": 0.41, "−0.3 to 0 eV": 0.22, "0 to 0.3 eV": 0.41, "0 to 1.5 eV": 0.76}, "shares_at_the_fermi_level_percent": {"Sc 3d": 53, "Ir 5d": 19, "C 2p": 4, "Au 5d": 3, "the rest": 20}, "states_at_the_fermi_level_per_eV_per_atom_of_its_element": {"Sc 3d": 0.34, "Ir 5d": 0.25, "Au 5d": 0.044, "C 2p": 0.058}}, "ground_state": {"method": "r²SCAN", "program": "our DFT code", "energy_above_hull_meV_per_atom": 82, "magnetic_order": "none"}, "notes_on_the_results": {"notes": ["Within 1.5 eV of the Fermi level the density of states, per eV and atom and averaged over about 0.1 eV, is highest (1.08) at the upper end of that range. Within 1.5 eV of the Fermi level it is lowest (0.21) at −0.15 eV."]}, "run_times": {"this_property": ["Our DFT code, r²SCAN single point with density of states (5 atoms, 576 k-points, 3,332-point k-mesh for the density of states): 28 s on 4 vCPUs (Intel Xeon)."]}}